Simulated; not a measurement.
{"formula": "DyPd2In", "space_group": "Fm-3m", "property": "optical response and colour of a metal", "method": {"name": "r²SCAN", "program": "our DFT code", "known_error": "In our tests on 21 metals, its reflectance near 633 nm missed the measured one by 4 percentage points in the median, but by 19 to 28 in copper, TiN and AuAl₂, and in an earlier test by 38 in VN."}, "notes": ["The spectrum is that of independent particles, without local fields or spin–orbit coupling. The free electrons' damping isn't calculated, but taken as 0.1 eV. The transitions between bands are smeared by 0.1 eV, and their lifetimes, which would smooth peaks and dips, are left out.", "A reflectance is a flat surface's at normal incidence, and the colour is that of its mirror reflection in daylight. They and ε are means over polarisations. The film is free-standing and has that mean ε, and the sunlight is AM1.5G. The sphere is far smaller than the wavelength, and a value for a range is a mean over photon energy. The dip is the lowest clear local minimum from 390 to 750 nm, and its place is only rough.", "The 4f electrons of Dy are held in the core, so every transition from or to them is missing.", "The lowest plasmon is taken as the first energy at which ε₁ rises through zero with an ε₂ under 2, or under 5 if that zero is sharp. The strongest peak of energy loss can lie far higher. Over 8 eV ε₁ often grazes zero, so the plasmon can be many eV wide, and another zero could have counted. Its energy hasn't been tested against measurement.", "The remaining notes are on the crystal's structure and ground state.", "Dy is calculated as trivalent, with its 4f electrons held in the core, so their moment and levels are left out. Its PAW file is pslibrary's, regenerated with an added f projector that was set by agreement with VASP."], "structure": {"cell": {"a": 6.734}, "sites": [["Dy", "4a", 0, 0, 0], ["Pd", "8c", 0.25, 0.25, 0.25], ["In", "4b", 0.5, 0.5, 0.5]], "relaxed_in": "r²SCAN", "starting_structure": "a measured one from the Crystallography Open Database"}, "values": {"unscreened_plasma_energy_of_free_electrons_eV": 5.93, "lowest_plasmon_eV": 12.2, "interband_onset_eV": null, "reflectance_percent": {"450 nm": 21, "550 nm": 48, "633 nm": 69, "650 nm": 73}, "permittivity_at_633_nm": {"ε1": -6.7, "ε2": 4.5}, "dip_in_reflectance": {"wavelength_nm": 460, "reflectance_percent": 20}, "interband_ε2": {"0.5 eV": 72, "0.75 eV": 61, "1 eV": 28, "1.25 eV": 13, "1.5 eV": 6.6, "2 eV": 4.1, "3 eV": 5.7, "5 eV": 8.0}, "plasmonic_quality_−ε1/ε2_at_633_nm": 1.5, "colour_CIELAB": {"L*": 75, "a*": 8, "b*": 35, "C*": 36}, "sunlight_absorbed_by_an_opaque_piece_percent": 33, "daylight_through_a_10_nm_film_percent": 61, "absorption_of_a_small_sphere_in_water_um2_per_um3": {"400 to 700 nm": 33, "700 to 1350 nm": 3.3}, "mean_interband_ε2_from_800_to_2500_nm": 34}, "ground_state": {"method": "r²SCAN", "program": "our DFT code", "energy_above_hull_meV_per_atom": 0, "magnetic_order_without_4f_moments": "none"}, "notes_on_the_results": {"notes": ["The mean ε₁ first rises through zero at 2.53 eV, but with an ε₂ of 3.8 that is too damped to count as a plasmon. With such a loss a zero counts only if its width is under a fifth of its energy, and this one's width is 0.64 eV. The lowest zero that is sharp, or has little loss, is the plasmon at 12.20 eV.", "Up to 8 eV, the mean ε₂ of the transitions between bands has local peaks of 71 at 0.6 eV and 11 at 3.5 eV. It is already over 1 at 0.3 eV, the lowest energy that is looked at, so no onset is given. A clear window, in which it stays under 1 just above the plasmon, is looked for only where the plasmon lies under 5 eV.", "Between 0.5 and 5 eV, a small sphere of it in water absorbs with its most prominent peak at 2.26 eV, where its cross-section for each volume is 52 μm² per μm³ and ε is −2.8 + 4.5i. The sphere's plasmon needs ε₁ near −3.5 and a small ε₂."]}, "run_times": {"this_property": ["Our DFT code, r²SCAN single point with independent-particle optics (4 atoms, 9×9×9 k-mesh, 38 empty bands): 59 s on 4 vCPUs (AMD EPYC)."]}}